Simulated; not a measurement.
{"formula": "Rb2CrSe2", "space_group": "Ibam", "property": "band gap", "method": {"name": "HSE06, without phonons or spin–orbit coupling", "program": "dft", "known_error": "In our tests on 44 magnetic insulators of 3d metals, HSE06 missed the measured gap, mostly an edge of absorption, by 0.7 eV on average, and was usually too wide."}, "notes": ["HSE06's band edges were sought on its k-mesh, at points where the ground state's bands lie at or near their edges, and where its own levels pointed to a narrower gap. So a place that symmetry doesn't fix is usually taken from those bands, and is only rough.", "HSE06 can open a false gap in a magnetic chalcogenide, pnictide or intermetallic compound of V, Cr, Fe, Co or Ni that is really a metal, or make a real gap far too wide: in one of our tests three times the measured one.", "Coordinates of k are in the reciprocal axes of the conventional cell.", "The remaining notes are on the crystal's structure and ground state.", "r²SCAN+rVV10 can choose the wrong magnetic order, or give one to a crystal that really has none."], "caution": "The crystal's structure or ground state is in some doubt; see the notes after the results.", "structure": {"cell": {"a": 6.938, "b": 14.091, "c": 6.567}, "sites": [["Rb", "8j", 0.1594, 0.3539, 0], ["Cr", "4a", 0, 0, 0.25], ["Se", "8j", 0.1621, 0.1101, 0]], "relaxed_in": "r²SCAN+rVV10", "starting_structure": "a calculated one from the Alexandria database"}, "values": {"band_gap_eV": 2.19, "gap_type": "direct", "valence_top_at": "near k = (0, 0, 0.5)", "conduction_bottom_at": "near k = (0, 0, 0.5)", "least_direct_gap_eV": 2.19}, "ground_state": {"method": "r²SCAN+rVV10", "program": "dft", "energy_above_hull_meV_per_atom": 35, "band_gap_eV": 0.76, "magnetic_order": "antiferromagnetic"}, "notes_on_the_results": {"notes": ["The remaining notes are on the crystal's structure and ground state.", "The crystal lies 35 meV per atom above another structure of this formula, one from our own calculations in space group Immm."]}, "run_times": {"this_property": ["HSE06 single point with band energies (10 atoms, 32 k-points, bands at 5 k-points, spin-polarised): 84 s on 16 vCPUs (Intel Xeon)."]}}